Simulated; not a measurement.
{"formula": "Bi2InO4F", "space_group": "C2/m", "property": "effective masses", "method": {"name": "r²SCAN without spin–orbit coupling or phonons, as the bare bands' conductivity masses, averaged over each edge's carriers at 300 K", "program": "The DFT code and BoltzTraP2 26.3.1", "known_error": "Without spin–orbit coupling, masses in compounds of Tl, Pb, Bi, Po or At can be far off, and in our tests on two lead chalcogenides were about four times the measured ones or more."}, "notes": ["A carrier's mass is the harmonic mean over directions.", "The distance to the next band is the least at one k-point, among the states within 0.1 eV of the edge.", "Spin–orbit coupling on its heavy atoms can change the masses markedly.", "Coordinates of k are in the reciprocal axes of the conventional cell.", "The remaining notes are on the crystal's structure and ground state.", "With spin–orbit coupling a gap in r²SCAN is usually too narrow, so it needn't be nearer the real one than the gap without."], "structure": {"cell": {"a": 10.642, "b": 3.423, "c": 6.812, "beta": 114.89}, "sites": [["Bi", "4i", 0.1958, 0, 0.7023], ["In", "2a", 0, 0, 0], ["O", "4i", 0.1746, 0, 0.3223], ["O", "4i", 0.377, 0, 0.034], ["F", "2d", 0, 0.5, 0.5]], "relaxed_in": "r²SCAN", "starting_structure": "a calculated one, made by putting other elements into a structure from the Materials Project or the Crystallography Open Database and relaxing it with the learned potential PET-OMat"}, "values": {"electron_mass_mₑ": 0.52, "electron_masses_by_direction_mₑ": {"along b": 0.38, "at 8° from c": 0.44, "at 8° from the normal to the bc plane": 1.2}, "electron_density_of_states_mass_mₑ": 0.89, "effective_density_of_conduction_states_at_300_K_per_cm3": 2.1e+19, "conduction_bottom_at": "near k = (0.64, 0, −0.52)", "distance_to_the_next_conduction_band_eV": 0.94, "hole_mass_mₑ": 1.7, "hole_masses_by_direction_mₑ": {"at 16° from the normal to the ab plane": 1.1, "along b": 1.5, "at 16° from a": 6.5}, "hole_density_of_states_mass_mₑ": 3.0, "effective_density_of_valence_states_at_300_K_per_cm3": 1.3e+20, "valence_top_at": "near k = (0.63, 0, −0.39)", "distance_to_the_next_valence_band_eV": 0.35}, "ground_state": {"method": "r²SCAN", "program": "dft", "energy_above_hull_meV_per_atom": 51, "magnetic_order": "none"}, "notes_on_the_results": {"notes": ["The remaining notes are on the crystal's structure and ground state.", "Without spin–orbit coupling, a wide gap in r²SCAN of an oxide of Bi is typically within about 10% of the measured edge of absorption."]}, "run_times": {"this_property": ["r²SCAN single point with band energies, 2 runs (8 atoms, 108 k-points): 6 s (bands at 1 k-point) and 9 s (bands at 138 k-points) on 4 vCPUs (AMD EPYC).", "r²SCAN single point with band energies, 4 runs (8 atoms, 108 k-points): from 6 s (bands at 245 k-points) to 8 s (bands at 320 k-points) on 16 vCPUs (AMD EPYC), summing to 30 s.", "BoltzTraP2, band interpolation and Boltzmann transport (8 atoms, 3 bands, 616 irreducible k-points): 12 s on 4 vCPUs (Intel Xeon).", "Together these used 9.8 vCPU-minutes."]}}